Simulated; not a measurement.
{"formula": "CuInS2", "space_group": "I-42d", "property": "the optical frequencies, with the atoms that move in each", "method": {"name": "lattice dynamics at Γ, starting from the crystal as relaxed in revTPSS", "program": "VASP 6.6.1", "run_in": "revTPSS", "as_run": ["VASP calculated the vibrations at Γ from displacements in revTPSS, for the relaxed crystal."], "in_general": "The harmonic frequencies at the zone centre of the primitive cell are calculated in the ground state's own method and magnetic order, for a metal or an insulator. They leave out the longitudinal shift, anharmonicity and the rest of the zone, so they can't show that a crystal is stable. Against 15 or more crystals' measurements, r²SCAN's and HSE06's highest frequency was typically 2 or 3% off, more if soft. Our DFT code gives the force constants, or VASP the forces on displaced atoms, from which our own scripts take them. The scripts impose the crystal's symmetry and the acoustic sum rule, and find the modes."}, "notes": ["VASP calculated the vibrations at Γ from displacements in revTPSS, for the relaxed crystal."], "structure": {"cell": {"a": 5.526, "c": 11.164}, "sites": [["Cu", "4a", 0, 0, 0], ["In", "4b", 0, 0, 0.5], ["S", "8d", 0.2201, 0.25, 0.125]], "relaxed_in": "revTPSS", "starting_structure": "a measured one from the Crystallography Open Database"}, "values": {"lowest_optical_vibration_at_Γ_in_cm⁻¹": 60, "highest_vibration_at_Γ_without_the_longitudinal_shift_in_cm⁻¹": 310}, "notes_on_the_results": {"notes": ["Optical vibrations at Γ in cm⁻¹, each with the element that has the largest share of its kinetic energy: 60 (×2, 66% Cu), 70 (52% Cu), 75 (×2, 65% In), 86 (45% In), 135 (×2, 68% Cu), 149 (54% Cu), 226 (73% S), 236 (×2, 76% S), 275 (100% S), 277 (100% S), 285 (×2, 82% S), 299 (×2, 86% S), 303 (100% S), 306 (89% S), 310 (87% S).", "Each element's frequency in cm⁻¹, if one of its atoms moved in every primitive cell, all in step, with the other atoms held, as a root mean square over sites and directions: Cu 119, In 140 and S 262. The root mean square of all the frequencies at Γ, with the three acoustic ones as zero, is 207 cm⁻¹."]}, "run_times": {"this_calculation": ["VASP, revTPSS forces in one displaced cell for Γ phonons, 7 runs (8 atoms, 600 k-points): 5.6 to 20 min each on 16 vCPUs, summing to 74 min."]}}